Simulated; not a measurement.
{"formula": "Ti2Ta2Co", "space_group": "I4/mmm", "property": "altermagnetism and spin splitting", "method": {"name": "r²SCAN", "program": "dft", "known_error": "Its classing of a given order agreed with a second analysis for all 137 antiferromagnets in our tests, so it is as sure as the calculated order and structure."}, "notes": ["The values leave out spin–orbit coupling.", "The remaining notes are on the crystal's structure and ground state.", "r²SCAN puts the magnetic metals Cr, Fe and Co too low in energy beside many of their compounds, so one that has been made can seem unstable, most of all where that element is among its competing phases.", "r²SCAN can give a metal moments that are too large, or that the real one lacks, and can choose the wrong order."], "structure": {"cell": {"a": 3.123, "c": 16.386}, "sites": [["Ti", "4e", 0, 0, 0.4109], ["Ta", "4e", 0, 0, 0.1961], ["Co", "2a", 0, 0, 0]], "relaxed_in": "r²SCAN", "starting_structure": "a guess, made by putting other elements into a known structure and scaling its cell"}, "values": {"is_altermagnet": false, "largest_spin_moment_within_a_sphere_μB": 1.35}, "ground_state": {"method": "r²SCAN", "program": "dft", "energy_above_hull_meV_per_atom": 82, "magnetic_order": "antiferromagnetic"}, "notes_on_the_results": {"notes": ["In the calculated order, spins are parallel out to 6.98 Å, and opposed in all of the Co–Co pairs at 8.49 Å and in none at 8.83 Å. The real crystal's pattern can be another.", "It isn't an altermagnet, since a translation takes one spin's atoms to the other's, which makes the two spins' bands the same at every k-point. None of the orders that were searched is one."]}}